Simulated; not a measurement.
{"formula": "Ti2Zn", "space_group": "Cmcm", "property": "electric field gradients and quadrupole couplings", "method": {"name": "r²SCAN", "program": "dft", "known_error": "In our tests on 74 crystals, none a known magnet or with a U, 83 quadrupole couplings lay typically 10% from the measured ones, but small ones can be far off, and in four salts with nearly degenerate d orbitals Fe's Mössbauer splittings were mostly 1.6 to 3 times too large."}, "notes": ["The gradients are for atoms at rest. Vzz is the tensor's principal value of largest size. A coupling is the size of eQVzz/h, for the isotope's tabulated quadrupole moment Q (Stone, IAEA, INDC(NDS)-0833, 2021). A site's number counts its element's sites in the structure's order.", "The gradients are those of the magnetic state, whose order, uneven filling of the orbitals or slight distortion can give a site a gradient or an asymmetry that the structure's symmetry forbids. Where it makes a site's atoms differ, the largest is given. An NQR line leaves out the hyperfine field of that order, which would split it.", "The remaining notes are on the crystal's structure and ground state.", "r²SCAN can give a metal moments that are too large, or that the real one lacks, and can choose the wrong order."], "caution": "Some of these results are doubtful; see the notes after them.", "structure": {"cell": {"a": 3.245, "b": 13.608, "c": 4.371}, "sites": [["Ti", "4c", 0, 0.0818, 0.25], ["Ti", "4c", 0, 0.7577, 0.25], ["Zn", "4c", 0, 0.4163, 0.25]], "relaxed_in": "r²SCAN", "starting_structure": "a calculated one from the Open Quantum Materials Database"}, "values": {"sites": {"Ti1": {"Vzz_1e21_V_per_m2": -2.01, "asymmetry": 0.2, "isotope": "49Ti", "quadrupole_coupling_size_MHz": 12.0, "highest_NQR_line_MHz": 2.56}, "Ti2": {"Vzz_1e21_V_per_m2": -1.66, "asymmetry": 0.72, "isotope": "49Ti", "quadrupole_coupling_size_MHz": 9.92, "highest_NQR_line_MHz": 2.01}, "Zn": {"Vzz_1e21_V_per_m2": -0.91, "asymmetry": 0.51, "Vzz_axis": "along c", "isotope": "67Zn", "quadrupole_coupling_size_MHz": 2.68, "highest_NQR_line_MHz": 0.768}}}, "ground_state": {"method": "r²SCAN", "program": "dft", "energy_above_hull_meV_per_atom": 50, "magnetic_order": "ferromagnetic"}, "notes_on_the_results": {"notes": ["At Ti1 and Ti2, a coarser mesh of k-points may change the gradient by up to a quarter, or by 0.04 × 10²¹ V/m² where it is small.", "The remaining notes are on the crystal's structure and ground state.", "The crystal lies 50 meV per atom above another structure of this formula, one from the Materials Project in space group I4/mmm."]}, "run_times": {"this_property": ["r²SCAN single point with electric field gradients, 2 runs (6 atoms, spin-polarised): 34 s (4,500 k-points) and 44 s (1,980 k-points) on 16 vCPUs."]}}